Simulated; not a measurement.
{"material": "PdCu₃ on GaN(10-10)", "family": "contacts to nitride semiconductors", "design": {"semiconductor": "GaN", "face": "(10-10)", "contact": "PdCu3"}, "name": "PdCu₃ on GaN(10-10)", "semiconductor": "GaN", "semiconductor_face": "(10-10)", "contact": "PdCu3", "contact_structure": "relaxed from COD 5910109", "contact_space_group": "Pm-3m", "spin": "none, so any magnetic order is left out", "terminating_element": null, "segregated_element": null, "method": "Periodic cells of alternating semiconductor and contact, each with two interfaces and its own orientation of the contact, which takes the strain. The learned potential PET-MAD chose each cell's endings and arrangement. Our DFT code then relaxed all but the semiconductor's middle in r²SCAN (PAW, 480 eV). A barrier joins r²SCAN's Fermi level to the bulk's HSE06 band edges through the electrostatic potential in that middle, with spin–orbit coupling in the valence edge. It and the interface energy are means of the cell's two interfaces. The interface energy is against the bulk semiconductor and the strained contact, whose strain energy is the learned potential's, at the chemical potentials given, which are in the middle of any range that is left free, and against the pure element for any added atoms. That with no reservoir has each cell at the potentials that favour it least, of those that the two crystals allow. A relaxation has settled once its forces are under 0.12 eV/Å and the next step promises under 0.03 eV, or once they are under 0.35 eV/Å and two steps have gained under 0.03 eV.", "check_against_measurements": {"summary": "This method failed its comparison with measurements on such contacts. Against published electron barriers of 13 contacts on GaN and AlN, it was 1.16 eV off (root mean square), though studies of n-type and p-type layers differ by more than that among themselves. Within one study, the difference between two contacts was 1.00 eV off, which is worse than the 0.42 eV of predicting none. AlGaN₂, BN, most compounds and interface energies are unchecked. That comparison came before the search was made to favour stoichiometric faces, and a rerun of most of its cases was still worse than predicting none. The calculated gaps of GaN and AlN are 3.15 and 5.61 eV, against a measured 3.43 (Liu et al., MRS Proceedings) and 6.02 (Physical Review B 82, 075208, 2010). So these values are this method's, and aren't known to be a real contact's.", "properties": {}}, "notes": ["with one cell, the barrier is that of the arrangement found, and another search could give a different one", "every interface is clean and at 0 K; the search lets the outer 3 to 4 Å of each crystal mix, which for a reactive metal can take up most or all of the contact, as that may be only 11 Å thick", "the search is short and can miss the lowest arrangement, and the barriers have no image lowering or band bending", "the k-mesh is shifted to leave out the zone's centre, so states at a band's very edge aren't sampled; a negative barrier means that the Fermi level lies in the band, and its size is rough", "VASP supplied the band edges' small steps from the k-mesh to the true extrema, and the spin–orbit shift", "in choosing the cells, any more or less N than a stoichiometric face has was priced at whichever end of the semiconductor's range of chemical potentials favours it least"], "electron_barrier_eV": 1.55, "hole_barrier_eV": 1.6, "hse06_band_gap_eV": 3.15, "interface_energy_J_per_m2": 1.75, "interface_energy_with_no_reservoir_J_per_m2": 1.83, "values_are": "means over the cells", "cells_without_a_result": 0, "barrier_standard_error_eV": 0.27, "barrier_standard_error_is": "from the 0.27 eV by which such a contact's cells usually scatter", "chemical_potentials_against_the_elements_eV": {"Ga": -0.65, "N": -0.65, "Pd": -0.2, "Cu": -0.07}, "cells": [{"contact_face": "(111)", "contact_strains_percent": [6.3, -0.0], "area_angstrom2": 49.7, "formula": "Cu40Ga48N48Pd16", "electron_barrier_eV": 1.55, "hole_barrier_eV": 1.6, "interface_energy_J_per_m2": 1.75, "k_mesh": [6, 4, 1], "largest_force_eV_per_angstrom": 0.118, "relaxation_settled": true, "thickest_mixed_layer_angstrom": 0.0, "contact_atoms": 56, "contact_atoms_over_3.6_angstrom_from_the_semiconductors": 40, "structure_from_the_learned_potential": {"lattice_angstrom": [[0.0, 5.194, 0.0], [-9.565, 0.0, 0.0], [-2.762, 2.517, 36.869]], "species": ["Cu", "Pd", "Cu", "Cu", "Cu", "Cu", "Pd", "Cu", "Cu", "Cu", "Cu", "Cu", "Pd", "Pd", "Pd", "Cu", "N", "Ga", "N", "Ga", "Ga", "N", "Ga", "Ga", "Ga", "N", "N", "N", "N", "Ga", "Ga", "Ga", "N", "N", "N", "N", "N", "Ga", "Ga", "Ga", "Ga", "N", "Ga", "N", "Ga", "N", "Ga", "N", "Ga", "N", "Ga", "N", "Ga", "N", "Ga", "N", "Ga", "N", "Ga", "N", "Ga", "N", "Ga", "N", "Ga", "N", "Ga", "N", "Ga", "N", "Ga", "N", "Ga", "N", "Ga", "N", "Ga", "N", "Ga", "N", "Ga", "N", "Ga", "N", "Ga", "N", "Ga", "N", "Ga", "Ga", "Ga", "N", "N", "N", "Ga", "Ga", "N", "N", "Ga", "N", "N", "N", "N", "Ga", "Ga", "Ga", "N", "Ga", "Ga", "Ga", "N", "N", "Cu", "Cu", "Pd", "Pd", "Pd", "Cu", "Cu", "Cu", "Cu", "Pd", "Cu", "Cu", "Cu", "Pd", "Cu", "Cu", "Cu", "Cu", "Cu", "Cu", "Cu", "Cu", "Pd", "Pd", "Cu", "Cu", "Cu", "Cu", "Cu", "Cu", "Pd", "Pd", "Cu", "Cu", "Cu", "Cu", "Cu", "Cu", "Pd", "Pd"], "cartesian_positions_angstrom": [[-7.261, 4.899, -14.334], [-0.025, 1.06, -14.327], [-2.441, 4.95, -14.298], [-9.488, 3.618, -14.301], [-4.78, 1.125, -14.28], [-2.401, 2.334, -14.258], [-4.794, 3.698, -14.24], [-7.117, 2.359, -14.23], [-0.856, 4.875, -12.386], [-5.807, 5.168, -12.366], [-8.044, 1.068, -12.297], [-3.193, 3.58, -12.205], [-3.332, 0.924, -12.153], [-7.983, 3.642, -12.126], [-0.933, 2.296, -12.027], [-5.482, 2.497, -11.993], [-4.8, 3.225, -10.17], [-4.768, 5.17, -10.108], [-1.597, 3.257, -10.123], [-1.614, 5.212, -10.096], [-7.965, 5.196, -10.009], [-7.967, 3.283, -10.0], [-3.204, 2.598, -9.252], [-0.009, 2.615, -9.21], [-6.364, 2.606, -9.202], [-3.197, 0.646, -9.18], [-6.349, 0.655, -9.181], [-0.018, 0.662, -9.179], [-3.192, 3.229, -7.381], [-3.19, 5.181, -7.334], [-0.007, 5.186, -7.334], [-6.368, 5.185, -7.333], [-0.007, 3.236, -7.347], [-6.37, 3.234, -7.346], [-7.97, 0.639, -6.44], [-1.6, 0.64, -6.433], [-4.778, 0.64, -6.43], [-1.601, 2.598, -6.444], [-7.972, 2.599, -6.44], [-4.776, 2.596, -6.439], [-4.782, -0.001, -4.591], [-4.781, 3.237, -4.599], [-1.595, -0.001, -4.593], [-1.597, 3.237, -4.601], [-7.971, -0.0, -4.596], [-7.971, 3.237, -4.599], [-6.377, 2.599, -3.682], [-6.377, 0.642, -3.682], [-3.188, 2.599, -3.682], [-3.188, 0.642, -3.682], [0.0, 2.599, -3.682], [0.0, 0.642, -3.682], [-3.188, 0.002, -1.841], [-3.188, 3.239, -1.841], [0.0, 0.002, -1.841], [0.0, 3.239, -1.841], [-6.377, 0.002, -1.841], [-6.377, 3.239, -1.841], [-4.783, 2.599, -0.92], [-4.783, 0.642, -0.92], [-1.594, 2.599, -0.92], [-1.594, 0.642, -0.92], [-7.971, 2.599, -0.92], [-7.971, 0.642, -0.92], [-1.594, 0.002, 0.92], [-1.594, 3.239, 0.92], [-7.971, 0.002, 0.92], [-7.971, 3.239, 0.92], [-4.783, 0.002, 0.92], [-4.783, 3.239, 0.92], [-3.188, 2.599, 1.841], [-3.188, 0.642, 1.841], [0.0, 2.599, 1.841], [0.0, 0.642, 1.841], [-6.377, 2.599, 1.841], [-6.377, 0.642, 1.841], [0.0, 0.002, 3.682], [0.0, 3.239, 3.682], [-6.377, 0.002, 3.682], [-6.377, 3.239, 3.682], [-3.188, 0.002, 3.682], [-3.188, 3.239, 3.682], [-1.593, 2.599, 4.595], [-1.595, 0.642, 4.604], [-7.972, 2.597, 4.592], [-7.971, 0.642, 4.596], [-4.782, 2.598, 4.589], [-4.783, 0.642, 4.601], [-7.97, 5.196, 6.435], [-4.781, 5.202, 6.444], [-1.596, 5.203, 6.451], [-4.782, 3.245, 6.426], [-1.59, 3.245, 6.436], [-7.973, 3.24, 6.434], [-6.372, 2.592, 7.32], [-3.188, 2.6, 7.326], [-6.382, 0.641, 7.358], [-9.556, 0.642, 7.359], [0.0, 2.594, 7.34], [-3.193, 0.649, 7.373], [-3.191, 3.28, 9.158], [-6.373, 3.255, 9.165], [-9.555, 3.253, 9.202], [-9.555, 5.206, 9.216], [-6.38, 5.205, 9.218], [-3.203, 5.225, 9.25], [-1.576, 0.678, 10.052], [-7.946, 2.58, 10.042], [-4.762, 2.602, 10.055], [-1.618, 2.597, 10.059], [-4.816, 0.669, 10.125], [-7.967, 0.626, 10.167], [-8.088, 4.845, 11.965], [-5.48, 0.874, 12.058], [-0.925, 0.86, 12.143], [-3.199, 2.396, 12.208], [-5.783, 3.508, 12.206], [-3.267, 4.892, 12.254], [-0.858, 3.502, 12.28], [-8.025, 2.131, 12.383], [-6.573, 4.964, 14.196], [-8.853, 3.616, 14.244], [-1.752, 4.844, 14.291], [-4.197, 3.598, 14.298], [-9.014, 0.969, 14.296], [-4.172, 0.977, 14.332], [-6.483, 2.293, 14.32], [-1.692, 2.212, 14.326], [-0.192, 2.304, 16.355], [-5.02, 4.867, 16.368], [-0.212, 4.861, 16.351], [-4.993, 2.278, 16.39], [-7.379, 3.592, 16.358], [-2.604, 0.961, 16.375], [-7.399, 0.991, 16.346], [-2.611, 3.558, 16.354], [-8.236, 4.874, 18.433], [-3.461, 2.268, 18.44], [-8.237, 2.281, 18.435], [-3.457, 4.868, 18.44], [-5.855, 0.98, 18.446], [-1.061, 3.575, 18.43], [-5.858, 3.578, 18.451], [-1.047, 0.978, 18.424], [-6.713, 2.282, 20.52], [-1.892, 4.868, 20.5], [-6.702, 4.895, 20.53], [-1.927, 2.274, 20.474], [-4.329, 3.574, 20.509], [-9.071, 0.969, 20.516], [-4.302, 0.974, 20.531], [-9.09, 3.568, 20.523]]}, "structure_relaxed_in_r2scan": {"lattice_angstrom": [[0.0, 5.194, 0.0], [-9.565, 0.0, 0.0], [-2.772, 2.521, 36.825]], "species": ["Cu", "Pd", "Cu", "Cu", "Cu", "Cu", "Pd", "Cu", "Cu", "Cu", "Cu", "Cu", "Pd", "Pd", "Pd", "Cu", "N", "Ga", "N", "Ga", "Ga", "N", "Ga", "Ga", "Ga", "N", "N", "N", "N", "Ga", "Ga", "Ga", "N", "N", "N", "N", "N", "Ga", "Ga", "Ga", "Ga", "N", "Ga", "N", "Ga", "N", "Ga", "N", "Ga", "N", "Ga", "N", "Ga", "N", "Ga", "N", "Ga", "N", "Ga", "N", "Ga", "N", "Ga", "N", "Ga", "N", "Ga", "N", "Ga", "N", "Ga", "N", "Ga", "N", "Ga", "N", "Ga", "N", "Ga", "N", "Ga", "N", "Ga", "N", "Ga", "N", "Ga", "N", "Ga", "Ga", "Ga", "N", "N", "N", "Ga", "Ga", "N", "N", "Ga", "N", "N", "N", "N", "Ga", "Ga", "Ga", "N", "Ga", "Ga", "Ga", "N", "N", "Cu", "Cu", "Pd", "Pd", "Pd", "Cu", "Cu", "Cu", "Cu", "Pd", "Cu", "Cu", "Cu", "Pd", "Cu", "Cu", "Cu", "Cu", "Cu", "Cu", "Cu", "Cu", "Pd", "Pd", "Cu", "Cu", "Cu", "Cu", "Cu", "Cu", "Pd", "Pd", "Cu", "Cu", "Cu", "Cu", "Cu", "Cu", "Pd", "Pd"], "cartesian_positions_angstrom": [[-7.268, 4.886, -14.336], [-0.021, 1.05, -14.332], [-2.442, 4.944, -14.303], [-9.464, 3.603, -14.292], [-4.768, 1.143, -14.28], [-2.394, 2.322, -14.255], [-4.796, 3.714, -14.238], [-7.103, 2.341, -14.221], [-0.868, 4.876, -12.405], [-5.831, 5.2, -12.39], [-8.075, 1.056, -12.304], [-3.186, 3.563, -12.22], [-3.344, 0.906, -12.152], [-7.985, 3.642, -12.118], [-0.952, 2.29, -12.013], [-5.47, 2.502, -11.979], [-4.801, 3.236, -10.155], [-4.774, 5.18, -10.134], [-1.598, 3.271, -10.094], [-1.608, 5.22, -10.112], [-7.959, 5.204, -10.031], [-7.965, 3.297, -9.971], [-3.207, 2.607, -9.25], [-0.007, 2.62, -9.213], [-6.364, 2.612, -9.202], [-3.198, 0.656, -9.182], [-6.347, 0.664, -9.173], [-0.012, 0.668, -9.174], [-3.193, 3.235, -7.372], [-3.19, 5.184, -7.344], [-0.005, 5.189, -7.342], [-6.367, 5.189, -7.339], [-0.007, 3.24, -7.338], [-6.368, 3.24, -7.336], [-7.969, 0.643, -6.437], [-1.6, 0.643, -6.433], [-4.777, 0.643, -6.427], [-1.602, 2.599, -6.446], [-7.972, 2.601, -6.442], [-4.776, 2.598, -6.439], [-4.782, -0.002, -4.594], [-4.78, 3.238, -4.593], [-1.595, -0.001, -4.598], [-1.597, 3.238, -4.597], [-7.971, -0.0, -4.6], [-7.971, 3.239, -4.594], [-6.377, 2.599, -3.682], [-6.377, 0.642, -3.682], [-3.188, 2.599, -3.682], [-3.188, 0.642, -3.682], [0.0, 2.599, -3.682], [0.0, 0.642, -3.682], [-3.188, 0.002, -1.841], [-3.188, 3.239, -1.841], [0.0, 0.002, -1.841], [0.0, 3.239, -1.841], [-6.377, 0.002, -1.841], [-6.377, 3.239, -1.841], [-4.783, 2.599, -0.92], [-4.783, 0.642, -0.92], [-1.594, 2.599, -0.92], [-1.594, 0.642, -0.92], [-7.971, 2.599, -0.92], [-7.971, 0.642, -0.92], [-1.594, 0.002, 0.92], [-1.594, 3.239, 0.92], [-7.971, 0.002, 0.92], [-7.971, 3.239, 0.92], [-4.783, 0.002, 0.92], [-4.783, 3.239, 0.92], [-3.188, 2.599, 1.841], [-3.188, 0.642, 1.841], [0.0, 2.599, 1.841], [0.0, 0.642, 1.841], [-6.377, 2.599, 1.841], [-6.377, 0.642, 1.841], [0.0, 0.002, 3.682], [0.0, 3.239, 3.682], [-6.377, 0.002, 3.682], [-6.377, 3.239, 3.682], [-3.188, 0.002, 3.682], [-3.188, 3.239, 3.682], [-1.593, 2.597, 4.598], [-1.595, 0.641, 4.602], [-7.972, 2.596, 4.596], [-7.971, 0.641, 4.594], [-4.783, 2.596, 4.593], [-4.784, 0.641, 4.598], [-7.973, 5.195, 6.438], [-4.785, 5.2, 6.448], [-1.598, 5.201, 6.454], [-4.784, 3.243, 6.424], [-1.592, 3.243, 6.433], [-7.974, 3.239, 6.432], [-6.374, 2.591, 7.332], [-3.19, 2.596, 7.333], [-6.386, 0.642, 7.356], [-9.558, 0.643, 7.352], [-0.002, 2.593, 7.349], [-3.197, 0.647, 7.362], [-3.191, 3.28, 9.154], [-6.373, 3.256, 9.166], [-9.558, 3.254, 9.192], [-9.56, 5.206, 9.223], [-6.389, 5.208, 9.227], [-3.208, 5.224, 9.247], [-1.588, 0.688, 10.015], [-7.953, 2.589, 10.067], [-4.758, 2.604, 10.08], [-1.616, 2.6, 10.089], [-4.818, 0.676, 10.098], [-7.976, 0.634, 10.159], [-8.067, 4.815, 11.951], [-5.432, 0.858, 12.042], [-0.912, 0.862, 12.122], [-3.185, 2.408, 12.232], [-5.76, 3.496, 12.219], [-3.236, 4.896, 12.307], [-0.832, 3.492, 12.316], [-8.009, 2.14, 12.405], [-6.582, 4.973, 14.183], [-8.844, 3.613, 14.268], [-1.737, 4.844, 14.321], [-4.202, 3.608, 14.316], [-9.023, 0.965, 14.286], [-4.179, 0.987, 14.341], [-6.478, 2.301, 14.334], [-1.677, 2.201, 14.344], [-0.189, 2.3, 16.357], [-5.021, 4.873, 16.367], [-0.212, 4.86, 16.353], [-4.999, 2.278, 16.4], [-7.369, 3.593, 16.362], [-2.606, 0.946, 16.37], [-7.405, 0.987, 16.331], [-2.619, 3.545, 16.359], [-8.242, 4.874, 18.42], [-3.463, 2.261, 18.432], [-8.236, 2.275, 18.417], [-3.453, 4.862, 18.431], [-5.859, 0.986, 18.436], [-1.06, 3.576, 18.413], [-5.861, 3.588, 18.436], [-1.047, 0.98, 18.408], [-6.714, 2.289, 20.49], [-1.878, 4.867, 20.474], [-6.706, 4.904, 20.506], [-1.927, 2.271, 20.445], [-4.333, 3.568, 20.474], [-9.075, 0.957, 20.491], [-4.295, 0.963, 20.514], [-9.09, 3.556, 20.49]]}}], "notes_on_the_results": {"notes": ["the search could add or remove atoms at the chemical potentials given, as if from a reservoir, and the interface energy includes what that gained; had the two crystals been their only source, with pure elements left over, the same cells would give 1.83 J/m², or less if those elements reacted in turn"]}, "run_times": ["structure search with the learned potential PET-MAD (152 atoms): 1,016 s on 16 vCPUs (AMD EPYC).", "r²SCAN relaxation in our DFT code (152 atoms): 243 s on 16 vCPUs (AMD EPYC).", "r²SCAN single point in our DFT code (152 atoms): 1,195 s on 16 vCPUs (AMD EPYC)."]}